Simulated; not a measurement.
{"formula": "CuHg2BS4", "space_group": "I-4", "property": "point defect", "of": {"defect": "S vacancy"}, "method": {"name": "r²SCAN supercell at one k-point, searched from several starting structures in PBEsol, corrected for its size, and set against HSE06's band edges", "program": "VASP 6.6.1, with our DFT code for the band edges and the permittivity, and pydefect 0.10.1 for the correction", "known_error": "Seven anion vacancies' levels were 0.6 eV from measured ones on average; formation energies were 0.5 eV off for Schottky and Frenkel pairs, nearly all in halides, and a like calculation of neutral oxygen vacancies was 0.8 eV off."}, "notes": ["Charges from +2 to 0 were calculated, in a supercell of 48 atoms whose images lie 10.1 Å apart. There, at one mean-value k-point, away from Γ, VASP relaxed eight defect structures with PBEsol, and then, with r²SCAN, the best at each charge that the defect held. A relaxation stops, often at its first step in the second functional, once it is predicted to gain under 4 meV more in the first or 8 meV in the second, and that gain is counted. One that runs out of steps may have up to 50 meV left. The size correction (after Kumagai and Oba) uses a static permittivity of 17.2 to 19.8 by axis, from our DFT code's perturbation theory with r²SCAN. That functional gives this crystal a direct gap of only 0.44 eV, so the permittivity is a rough one, from a coarse k-mesh that avoids the points of high symmetry.", "The remaining notes are on the crystal's structure and ground state.", "r²SCAN puts Cu's and Ag's filled d levels too high, so such a compound's gap is typically 0.6 to 1.1 eV too narrow, and can close."], "caution": "Some of these results are doubtful; see the notes after them.", "structure": {"cell": {"a": 5.493, "c": 10.195}, "sites": [["Cu", "2a", 0, 0, 0], ["Hg", "2b", 0, 0, 0.5], ["Hg", "2c", 0, 0.5, 0.25], ["B", "2d", 0, 0.5, 0.75], ["S", "8g", 0.1786, 0.2794, 0.8638]], "relaxed_in": "r²SCAN", "starting_structure": "a calculated one from the Alexandria database"}, "values": {"host_band_gap_eV": 1.25, "stable_charges": [2, 0], "further_charges_may_be_stable": true, "transition_levels": [{"charges": "+2/0", "above_valence_band_eV": 0.3, "below_conduction_band_eV": 0.96}], "formation_energy_with_fermi_level_at_valence_band_top_eV": {"+2": -0.11, "0": 0.49}, "formation_energy_with_fermi_level_in_mid_gap_eV": 0.49, "growth_for_these_energies": {"favours_the_defect": "most", "chemical_potentials_from_elements_at_0_K_eV": {"S": -0.48}, "in_equilibrium_with": ["the phases into which the crystal would decompose, in its place", "elemental Hg", "solid HgS from the Materials Project"]}, "opposite_growth": {"chemical_potentials_from_elements_at_0_K_eV": {"S": -0.36}, "in_equilibrium_with": ["the phases into which the crystal would decompose, in its place", "solid CuBS₂ from the Materials Project", "solid B₂S₃ from our own calculations", "solid Cu₃BS₄ from Alexandria"], "adds_to_formation_energy_eV": 0.12}}, "ground_state": {"method": "r²SCAN", "program": "our DFT code", "energy_above_hull_meV_per_atom": 34, "magnetic_order": "none"}, "notes_on_the_results": {"notes": ["Aligned by the mean electrostatic potential, HSE06's valence-band top lies 0.59 eV below r²SCAN's, and its conduction-band bottom 0.21 eV above r²SCAN's, whose gap is 0.45 eV with the supercell's settings. These values leave out spin–orbit coupling, which hardly changes the ground state's gap. Unless it is said below, a deep level stays put while those edges move, so its depth changes by that edge's shift.", "The level (+2/0) takes more than one electron at once, and there the charge +1 lies at most 0.30 eV higher (which is what a free hole adds to the charge of 0), so the size of any negative U isn't known.", "At a charge of +2, its nearest B (at first 1.94 Å away) moves about 0.55 Å outwards, and its nearest Cu (at first 2.29 Å away) moves about 0.55 Å outwards. At a charge of 0, one Hg atom nearby moves 1.2 Å towards the site, and then has 1 Hg at 2.67 Å, 3 S at 2.72 to 3.26 Å and 1 Cu at 2.88 Å.", "These energies put the crystal 34 meV per atom above its competing phases of other formulas, so it is taken as level with them, which narrows the chemical potentials' range or fixes them.", "No run was made at a negative charge, since the search stops where PBEsol shows no level of the defect's own for more electrons, so such a state isn't ruled out. That near the valence-band top, and at so high a charge, (+2/0) may not lie in the gap at all, given the error of the correction for the cell's size.", "With the Fermi level less than 0.05 eV above the valence-band top its energy is below zero, so it would form until it had pushed the Fermi level back.", "The level (+2/0) lies inside r²SCAN's own valence band, and would leave the gap if it moved with that edge to HSE06's. Only the nearest neighbours are listed, so longer bonds may be left out."]}, "run_times": {"this_property": ["Our DFT code, HSE06 single point with band energies (8 atoms, 5×5×5 k-mesh, bands at 2 k-points): 1.9 min on 16 vCPUs (Intel Xeon).", "Our DFT code, r²SCAN single point with band energies (8 atoms, 128 k-points, bands at 4 k-points): 4 s on 4 vCPUs (AMD EPYC 9R45).", "Our DFT code, r²SCAN DFPT permittivity and Born charges with their ground state (8 atoms, 4×4×4 k-mesh): 3.5 min on 4 vCPUs (AMD EPYC 9R14).", "Our DFT code, r²SCAN DFPT Γ-point phonons with their ground state (8 atoms, 4×4×4 k-mesh): 15 min on 4 vCPUs (AMD EPYC 9R45).", "pydefect, finite-size charge corrections, 6 runs: 2 to 3 s each on 4 vCPUs (AMD EPYC), summing to 16 s.", "Its runs, timed or not, include those on the perfect crystal, and any on an element, but not those behind its hull of competing phases."]}}